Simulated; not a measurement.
{"formula": "BP", "space_group": "F-43m", "property": "a dopant's or impurity's charge states, levels and formation energy", "of": {"defect": "Ta on B's site"}, "series": ["Guests on B's site in BP (F-43m)", "Ta on B's site in different crystals"], "results": {"r²SCAN": {"method": {"name": "r²SCAN supercell at one k-point, searched from several starting structures in PBEsol, corrected for its size, and set against HSE06's band edges, with the energies of the states that are stable or nearly so from a larger supercell of 128 atoms at four k-points", "program": "VASP 6.6.1 for the supercells and the alignment of the band edges, and our DFT code for the host's permittivities, gap in HSE06 and competing phases, with our own scripts for the search, the relaxations and the size correction", "known_error": "As it's run here, against 33 measured levels of 4d and 5d metals on a site (21 in Si or Ge), this method was 0.18 eV off on average, or 14% of the gap (35% at worst), and mostly too high, where guessing mid-gap is 26% off. Any that it didn't find in the gap (5) count as at its edge. That passed our mark. The tests of the method as it's run here weren't blind: the calculation, and our rules for which values count, were refined after results on those cases had been seen, though nothing was fitted to them. Formation energies were checked only for 8 interstitial 3d metals in Si, and were 0.43 eV (16%) from measured ones on average, and mostly too low.", "formation_energies": "They are VASP's, all lowered by 0.06 eV, which is our DFT code's difference from it on single points at a charge of 0, each with its own elements. That is because VASP's PAW files here are lighter."}, "values": {"host_band_gap_in_HSE06_eV": 1.96, "stable_charges": [2, 1, 0], "transition_levels": [{"charges": "+2/+1", "above_valence_band_eV": 0.68, "below_conduction_band_eV": 1.28}, {"charges": "+1/0", "above_valence_band_eV": 0.7, "below_conduction_band_eV": 1.26}], "formation_energy_with_fermi_level_at_valence_band_top_eV": {"+2": 5.5, "+1": 6.17, "0": 6.88, "-1": 9.19}, "formation_energy_with_fermi_level_in_mid_gap_eV": 6.88, "growth_for_these_energies": {"favours_the_defect": "most", "chemical_potentials_from_elements_at_0_K_eV": {"Ta": -1.48, "B": -0.39}, "in_equilibrium_with": ["solid TaP from the Materials Project"]}, "unpaired_electrons": {"+2": 0, "+1": 1, "0": 2}, "capture_of_a_carrier": {"check_of_the_relaxation_energy": {"method": "r²SCAN in VASP, on its own structures, corrected for each cell's size", "in_the_first_supercell_at_one_k_point_eV": 0.53, "in_128_atoms_with_four_k_points_eV": 0.72}, "doubt": "In r²SCAN a larger supercell with four k-points makes the relaxation energy 36% higher. Neither cell's value is known to be right. This capture's own is the first cell's, so it and the distance, Huang–Rhys factor, barrier and emission that go with it can't be trusted. The zero-phonon line doesn't depend on it.", "charge_before": 1, "captures": "electron", "zero_phonon_line_eV": 1.26, "relaxation_energy_eV": 0.53, "huang_rhys_factor": null, "classical_barrier_to_nonradiative_capture_eV": null, "emission_peak_if_radiative_eV": null, "emission_width_at_300_K_eV": null}}, "bader_charges": {"method": "Bader's partition of r²SCAN's density in our DFT code, on VASP's structures and spins, in units of e. They are usually much smaller than formal charges.", "by_the_cell's_charge": {"+2": {"guest": 1.54, "atom_that_it_replaces": 0.68, "nearest_neighbours": [{"element": "B", "count": 3, "mean_charge": 0.4, "in_the_perfect_crystal": 0.68}, {"element": "P", "count": 4, "mean_charge": -0.81, "in_the_perfect_crystal": -0.68}]}, "+1": {"guest": 1.43, "atom_that_it_replaces": 0.68, "nearest_neighbours": [{"element": "B", "count": 3, "mean_charge": 0.38, "in_the_perfect_crystal": 0.68}, {"element": "P", "count": 3, "mean_charge": -0.89, "in_the_perfect_crystal": -0.68}]}, "0": {"guest": 1.21, "atom_that_it_replaces": 0.68, "nearest_neighbours": [{"element": "P", "count": 4, "mean_charge": -0.9, "in_the_perfect_crystal": -0.68}]}}}, "second_code": {"method": "Our DFT code repeated the stable states in r²SCAN as single points on VASP's structures and spins, with its own PAW files and its own energies of the elements. It then searched each for a lower electronic state, with the spin free and the atoms held. The structures, the band edges, any change in a larger supercell and any hydrogen-like estimate are taken from the first calculation, so those aren't checked.", "levels_above_valence_band": {"(+2/+1)": {"VASP_eV": 0.68, "dft_eV": 0.67, "difference_as_percent_of_the_gap": -0.5}, "(+1/0)": {"VASP_eV": 0.7, "dft_eV": 0.71, "difference_as_percent_of_the_gap": 0.2}}, "formation_energy_from_the_elements_in_mid_gap": {"VASP_eV": 5.85, "dft_eV": 5.79, "difference_as_percent": -1.0}, "search_by_charge": {"+2": "It found no state more than 0.05 eV lower.", "+1": "It found no state more than 0.05 eV lower.", "0": "It found no state more than 0.05 eV lower."}}, "g0w0": {"method": "Our DFT code ran G₀W₀ from r²SCAN, without spin–orbit coupling, on the host's own cell, with a k-mesh of 5×5×5, and on the defect's closed shells, with the supercell's 54 sites and one k-point. A closed shell's quasiparticle gives the level with the atoms held, and our own code corrects that for the cell's size, taking its charge as a point. VASP's energy of the relaxation that follows is added where an electron leaves, and subtracted where one arrives. A level that takes several electrons at once is the mean of its steps. These levels weren't converged in the cell's size or checked against measurements, and a d or f level can depend strongly on the functional from which G₀W₀ starts.", "host's_gap_eV": 2.15, "levels": {"(+2/+1)": {"r²SCAN's_level_as_percent_of_HSE06's_gap": 35, "G₀W₀'s_level_above_its_valence_band_eV": 0.67, "as_percent_of_its_gap": 31, "steps": [{"from_charge": 2, "to_charge": 1, "G₀W₀'s_level_with_the_atoms_held_eV": 1.03, "r²SCAN's_relaxation_energy_eV": 0.16, "change_in_a_larger_supercell_eV": -0.2}]}}}}, "HSE06": {"method": {"name": "HSE06 supercell at one k-point, with the atoms relaxed from where r²SCAN left them after a search in PBEsol, and corrected for its size, with r²SCAN's changes of energy in a larger supercell of 128 atoms at four k-points", "program": "Our DFT code, after the semilocal runs in VASP 6.6.1, with our own scripts for the search, the relaxations and the size correction", "known_error": "As it's run here, against 33 measured levels of 4d and 5d metals on a site (21 in Si or Ge), this method was 0.12 eV off on average, or 10% of the gap (32% at worst), and mostly too high, where guessing mid-gap is 26% off. Any that it didn't find in the gap (6) count as at its edge. That passed our mark. The tests of the method as it's run here weren't blind: the calculation, and our rules for which values count, were refined after results on those cases had been seen, though nothing was fitted to them."}, "values": {"host_band_gap_eV": 1.96, "stable_charges": [2, 1, 0], "transition_levels": [{"charges": "+2/+1", "above_valence_band_eV": 0.58, "below_conduction_band_eV": 1.38}, {"charges": "+1/0", "above_valence_band_eV": 0.69, "below_conduction_band_eV": 1.27}], "capture_of_a_carrier": {"check_of_the_relaxation_energy": {"method": "r²SCAN in VASP, on its own structures, corrected for each cell's size", "in_the_first_supercell_at_one_k_point_eV": 0.53, "in_128_atoms_with_four_k_points_eV": 0.72}, "doubt": "In r²SCAN a larger supercell with four k-points makes the relaxation energy 36% higher. Neither cell's value is known to be right. This capture's own is the first cell's, so it and the distance, Huang–Rhys factor, barrier and emission that go with it can't be trusted. The zero-phonon line doesn't depend on it.", "charge_before": 1, "captures": "electron", "zero_phonon_line_eV": 1.27, "relaxation_energy_eV": 0.48, "huang_rhys_factor": null, "classical_barrier_to_nonradiative_capture_eV": null, "emission_peak_if_radiative_eV": null, "emission_width_at_300_K_eV": null}}}, "DD-RSH-CAM": {"method": {"name": "DD-RSH-CAM supercell at one k-point, with the atoms relaxed from where r²SCAN left them after a search in PBEsol, and corrected for its size, with r²SCAN's changes of energy in a larger supercell of 128 atoms at four k-points", "program": "Our DFT code, after the semilocal runs in VASP 6.6.1, with our own scripts for the search, the relaxations and the size correction", "known_error": "As it's run here, against 31 measured levels of 4d and 5d metals on a site (21 in Si or Ge), this method was 0.17 eV off on average, or 13% of the gap (32% at worst), and mostly too high, where guessing mid-gap is 25% off. Any that it didn't find in the gap (6) count as at its edge. That passed our mark. It gave no value for 2 more. The tests of the method as it's run here weren't blind: the calculation, and our rules for which values count, were refined after results on those cases had been seen, though nothing was fitted to them."}, "values": {"host_band_gap_eV": 1.95, "stable_charges": [2, 1, 0], "transition_levels": [{"charges": "+2/+1", "above_valence_band_eV": 0.61, "below_conduction_band_eV": 1.35}, {"charges": "+1/0", "above_valence_band_eV": 0.72, "below_conduction_band_eV": 1.23}], "capture_of_a_carrier": {"check_of_the_relaxation_energy": {"method": "r²SCAN in VASP, on its own structures, corrected for each cell's size", "in_the_first_supercell_at_one_k_point_eV": 0.53, "in_128_atoms_with_four_k_points_eV": 0.72}, "doubt": "In r²SCAN a larger supercell with four k-points makes the relaxation energy 36% higher. Neither cell's value is known to be right. This capture's own is the first cell's, so it and the distance, Huang–Rhys factor, barrier and emission that go with it can't be trusted. The zero-phonon line doesn't depend on it.", "charge_before": 1, "captures": "electron", "zero_phonon_line_eV": 1.23, "relaxation_energy_eV": 0.43, "huang_rhys_factor": null, "classical_barrier_to_nonradiative_capture_eV": null, "emission_peak_if_radiative_eV": null, "emission_width_at_300_K_eV": null}}}}, "formation_energy_from_the_elements_in_mid_gap": {"about": "The guest comes from its element at 0 K, and any atom that it replaces returns to its own, so no compound limits their chemical potentials. The Fermi level is in the middle of HSE06's gap, and each method has its own lowest charge there. The elements have r²SCAN's structures and magnetic orders in each method, but for weak moments and moves worth under 0.05 eV, and any change that r²SCAN found in a larger supercell is added in each. Unless it's noted otherwise, the r²SCAN and rev-vdW-DF2 values are VASP's, shifted by our DFT code's difference from it on single points in r²SCAN. The HSE06 value comes from the same code and supercells as its levels, with no dispersion forces. The rev-vdW-DF2 value comes from single points in VASP on r²SCAN's structures and spins, at each charge within 0.5 eV of the lowest in r²SCAN. HSE06's and rev-vdW-DF2's formation energies haven't been checked against measurements. HSE06's value rests on elemental Ta, and a hybrid is poorly suited to a metal with partly filled d bands.", "r²SCAN": {"program": "VASP, shifted towards our DFT code", "charge": 0, "energy_eV": 5.79}, "HSE06": {"program": "our DFT code", "charge": 0, "energy_eV": 5.82, "by_charge_with_fermi_level_at_valence_band_top_eV": {"+2": 4.55, "+1": 5.13, "0": 5.82}}, "rev-vdW-DF2": {"program": "VASP, shifted towards our DFT code", "charge": 0, "energy_eV": 5.97}, "agreement": {"on_the_sign": "they agree", "spread_eV": 0.18, "spread_as_percent_of_the_mean_size": 3}}, "explaining_quantities": {"about": "These are for the first supercell, and the charges that came out stable, except those whose energy is only an estimate. Each functional relaxes from the last one's structure, and stops once it's predicted to gain under 8 meV more (16 in r²SCAN, after its first step), so distances may be a few hundredths of an Å off its own minimum, or still the last one's. One k-point can split bonds that should be equal, by as much as 6% for a soft centre in a narrow gap, and so a splitting of that size doesn't show a real distortion. A guest's move off its site may be false too. Orbitals are Kohn–Sham ones at the supercell's one k-point, which misses the band edges, and count from that functional's own valence-band top with no correction for the cell's charge, so they aren't transition levels. The nearest atoms needn't all be bonded.", "host_band_edges_on_r²SCAN's_structure_with_the_mean_potentials_aligned": {"r²SCAN": {"valence_band_top_eV": 0.0, "conduction_band_bottom_eV": 1.44}, "HSE06": {"valence_band_top_eV": -0.38, "conduction_band_bottom_eV": 1.58}}, "host_static_permittivity_in_r²SCAN_principal_values": [8.8, 8.8, 8.8], "r²SCAN": {"moments_and_shares": "within VASP's atomic spheres", "nearest_atoms_of_the_replaced_atom_Å": {"P": [1.96, 1.96, 1.97, 1.97]}, "by_charge": {"+2": {"nearest_atoms_Å": {"P": [2.25, 2.27, 2.27, 2.65], "B": [2.59, 2.6, 2.64]}, "guest_off_its_site_Å": 0.84, "largest_move_of_a_host_atom_Å": 0.42, "the_cell's_moment_μB": 0, "highest_filled_orbital": {"eV": -0.38, "percent_on_the_guest": 10}, "lowest_empty_orbital": {"eV": 1.29, "percent_on_the_guest": 65}}, "+1": {"nearest_atoms_Å": {"P": [2.24, 2.25, 2.27, 2.75], "B": [2.52, 2.52, 2.55]}, "guest_off_its_site_Å": 0.99, "largest_move_of_a_host_atom_Å": 0.41, "the_cell's_moment_μB": 1, "moment_on_the_guest_μB": 0.43, "highest_filled_orbital": {"eV": 0.96, "percent_on_the_guest": 61}, "lowest_empty_orbital": {"eV": 1.5, "percent_on_the_guest": 60}}, "0": {"nearest_atoms_Å": {"P": [2.25, 2.25, 2.3, 2.3]}, "largest_move_of_a_host_atom_Å": 0.37, "the_cell's_moment_μB": 2, "moment_on_the_guest_μB": 1.03, "highest_filled_orbital": {"eV": 0.79, "percent_on_the_guest": 70}, "lowest_empty_orbital": {"eV": 1.81, "percent_on_the_guest": 55}}}}, "HSE06": {"moments_and_shares": "Hirshfeld's and Voronoi's, in our DFT code", "nearest_atoms_of_the_replaced_atom_Å": {"P": [1.96, 1.96, 1.97, 1.97]}, "by_charge": {"+2": {"nearest_atoms_Å": {"P": [2.26, 2.26, 2.27, 2.66], "B": [2.57, 2.58, 2.63]}, "guest_off_its_site_Å": 0.87, "largest_move_of_a_host_atom_Å": 0.43, "the_cell's_moment_μB": 0, "highest_filled_orbital": {"eV": -0.44, "percent_on_the_guest": 7}, "lowest_empty_orbital": {"eV": 1.87, "percent_on_the_guest": 38}}, "+1": {"nearest_atoms_Å": {"P": [2.25, 2.26, 2.27, 2.75], "B": [2.5, 2.51, 2.53]}, "guest_off_its_site_Å": 1.01, "largest_move_of_a_host_atom_Å": 0.41, "the_cell's_moment_μB": 1, "moment_on_the_guest_μB": 0.49, "highest_filled_orbital": {"eV": 0.94, "percent_on_the_guest": 38}, "lowest_empty_orbital": {"eV": 2.08, "percent_on_the_guest": 35}}, "0": {"no_atom_moved_in_this_functional": true, "nearest_atoms_Å": {"P": [2.25, 2.25, 2.3, 2.3]}, "largest_move_of_a_host_atom_Å": 0.37, "the_cell's_moment_μB": 2, "moment_on_the_guest_μB": 1.17, "highest_filled_orbital": {"eV": 0.77, "percent_on_the_guest": 49}, "lowest_empty_orbital": {"eV": 2.42, "percent_on_the_guest": 20}}}}, "DD-RSH-CAM": {"moments_and_shares": "Hirshfeld's and Voronoi's, in our DFT code", "nearest_atoms_of_the_replaced_atom_Å": {"P": [1.96, 1.96, 1.97, 1.97]}, "by_charge": {"+2": {"nearest_atoms_Å": {"P": [2.26, 2.27, 2.27, 2.66], "B": [2.57, 2.58, 2.63]}, "guest_off_its_site_Å": 0.87, "largest_move_of_a_host_atom_Å": 0.43, "the_cell's_moment_μB": 0, "highest_filled_orbital": {"eV": -0.43, "percent_on_the_guest": 7}, "lowest_empty_orbital": {"eV": 1.92, "percent_on_the_guest": 37}}, "+1": {"nearest_atoms_Å": {"P": [2.25, 2.26, 2.28, 2.75], "B": [2.5, 2.51, 2.53]}, "guest_off_its_site_Å": 1.02, "largest_move_of_a_host_atom_Å": 0.41, "the_cell's_moment_μB": 1, "moment_on_the_guest_μB": 0.48, "highest_filled_orbital": {"eV": 0.92, "percent_on_the_guest": 38}, "lowest_empty_orbital": {"eV": 2.1, "percent_on_the_guest": 34}}, "0": {"no_atom_moved_in_this_functional": true, "nearest_atoms_Å": {"P": [2.25, 2.25, 2.3, 2.3]}, "largest_move_of_a_host_atom_Å": 0.37, "the_cell's_moment_μB": 2, "moment_on_the_guest_μB": 1.16, "highest_filled_orbital": {"eV": 0.73, "percent_on_the_guest": 49}, "lowest_empty_orbital": {"eV": 2.41, "percent_on_the_guest": 20}}}}}, "structure": {"host": {"relaxed_in": "r²SCAN", "relaxed_by": "our DFT code", "cell": {"a": 4.536}, "sites": [["B", "4a", 0, 0, 0], ["P", "4c", 0.25, 0.25, 0.25]], "starting_structure": "a measured one from the Crystallography Open Database"}, "defect_in_r²SCAN": {"supercell_vectors_Å": [[-6.804, 0.0, 6.804], [0.0, 6.804, 6.804], [-6.804, 6.804, 0.0]], "the_16_nearest_atoms_from_the_guest_by_charge_Å": {"+2": [["P", 1.93, 0.83, 0.8], ["P", -0.85, -1.95, 0.79], ["P", -0.83, 0.81, -1.95], ["B", 0.48, 1.82, 1.78], ["B", -1.83, -0.49, 1.78], ["B", -1.84, 1.82, -0.54], ["P", 1.51, -1.51, -1.57], ["P", -0.65, 0.64, 2.9], ["P", -0.66, 2.94, 0.6], ["P", -2.95, 0.65, 0.6], ["B", 2.81, -0.52, 1.82], ["B", 0.5, -2.82, 1.82], ["B", 2.8, 1.85, -0.57], ["B", -1.86, -2.81, -0.57], ["B", 0.49, 1.84, -2.84], ["B", -1.85, -0.51, -2.84]], "+1": [["P", -0.65, -2.01, 0.76], ["P", 2.01, 0.69, 0.74], ["P", -0.68, 0.75, -2.04], ["B", -1.7, -0.6, 1.76], ["B", -1.7, 1.75, -0.63], ["B", 0.63, 1.74, 1.75], ["P", 1.6, -1.56, -1.59], ["P", -2.81, 0.55, 0.54], ["P", -0.52, 2.85, 0.54], ["P", -0.51, 0.55, 2.87], ["B", -1.71, -2.88, -0.57], ["B", -1.71, -0.59, -2.89], ["B", 0.64, 1.75, -2.91], ["B", 2.92, 1.75, -0.57], ["B", 0.64, -2.92, 1.78], ["B", 2.94, -0.59, 1.78]], "0": [["P", -1.35, -1.34, 1.21], ["P", 1.35, 1.35, 1.21], ["P", 1.28, -1.27, -1.42], ["P", -1.28, 1.28, -1.42], ["B", -2.31, 0.02, 2.18], ["B", 2.31, -0.01, 2.18], ["B", 0.01, -2.31, 2.18], ["B", -0.01, 2.32, 2.18], ["B", -2.3, -2.3, -0.15], ["B", -2.3, 2.31, -0.14], ["B", 2.3, -2.3, -0.14], ["B", 2.3, 2.3, -0.15], ["B", 0.0, -2.29, -2.42], ["B", -2.29, 0.0, -2.42], ["B", 0.0, 2.29, -2.42], ["B", 2.3, 0.0, -2.42]]}}}, "notes": {"on all the methods": ["Charges from +2 to −2 were calculated, in a supercell of 54 atoms whose images lie 9.6 Å apart. There, at one mean-value k-point, away from Γ, VASP relaxed 74 defect structures with PBEsol, and then, with r²SCAN, the best at each charge that the defect held. A relaxation stops, often at its first step in the second functional, once it is predicted to gain under 4 meV more in the first or 8 meV in the second (16 after its first step), and that gain is counted. One that runs out of steps may have up to 50 meV left. The size correction (after Kumagai and Oba) uses a static permittivity of 8.8. Of the structures in PBEsol, 48 began from random distortions, at charges of +2, +1, 0 and −1. Where PBEsol left other forms near the best there, the lowest few were relaxed in r²SCAN too. Last, five in PBEsol began from the best structure of a nearby charge. That stage found no clearly lower state that is counted. Since the first supercell's size can decide between close structures, one more of them, at a charge of +1, was relaxed in r²SCAN in a larger one too. No clearly lower state came of that.", "Only the nearest neighbours are listed, so longer bonds may be left out.", "Every value leaves out spin–orbit coupling, which in r²SCAN hardly changes the host's gap. It is strong in the 5d shell of Ta, so any level or spin that involves that shell is less sure.", "The host was relaxed with its symmetry kept. On a coarser k-mesh that both codes took, VASP's gap with the supercell's PAW files differs from our DFT code's in HSE06 by −0.009 eV (−0.5%), and in DD-RSH-CAM by +0.012 eV (+0.6%).", "DD-RSH-CAM's share of exact exchange comes from the electronic permittivity in r²SCAN, and wasn't made self-consistent. Fitted to the screening in the random-phase approximation on r²SCAN's bands, its inverse range is 1.42 Å⁻¹.", "The search can still miss a lower structure. In 91 settled defects of a random sample, twelve further random starting structures at each charge that they held lowered the least energy at some Fermi level by over 0.1 eV in 11, in r²SCAN's first supercell. The median of those falls was 0.4 eV (17% of the gap), and the largest 1.9 eV. Counting unstable charges too, 27 of 424 states fell by over 0.1 eV. This record's values include no such further random structures.", "To scale any error here, 0.1 eV is 5.1% of this crystal's gap in HSE06. The tests and other runs of ours that the methods' notes cite mostly used earlier builds of the programs."], "on r²SCAN": ["Aligned by the mean electrostatic potential, HSE06's valence-band top lies 0.38 eV below r²SCAN's, and its conduction-band bottom 0.14 eV above r²SCAN's, whose gap is 1.44 eV with the supercell's settings. Unless it is said below, a deep level stays put while those edges move, so its depth changes by that edge's shift.", "With r²SCAN, VASP also relaxed the states that are stable or nearly so in a larger supercell, of 128 atoms whose images lie 12.8 Å apart, and corrected them likewise. That changed their energies by +0.25 eV at +2, +0.05 eV at +1 and −0.38 eV at 0. In that cell they and the perfect crystal were last relaxed with four k-points in place of one, which by itself changed their energies by up to 0.13 eV. The results include those changes, while the structures and the relaxation that follows a capture are the first cell's. Any other charge takes the change of the nearest one that was repeated. Counting from the valence-band top, the first cell alone gave (+2/+1) at 0.88 eV; (+1/0) at 1.13 eV. A still larger cell might move (+2/+1), (+1/0) and the formation energy by up to as much again, either way.", "No negative state was found to be stable in the gap (though the crossing (0/−1) lies only 0.34 eV inside the conduction band).", "At a charge of +2, it has 4 P at 2.25 to 2.65 Å and 3 B at 2.59 to 2.64 Å, where B had 4 P at 1.96 Å, and lies 0.8 Å off the site. At a charge of +1, with one unpaired electron and 68% of the atoms' spin on one Ta, it has 3 P at 2.24 to 2.27 Å and 3 B at 2.52 to 2.55 Å, where B had 4 P at 1.96 Å (of which 1 P is now 2.75 Å away), and lies 1.0 Å off the site. At a charge of 0, with two unpaired electrons and 73% of the atoms' spin on one Ta, it has 4 P at 2.25 to 2.30 Å, where B had 4 P at 1.96 Å.", "At a charge of +1 the defect can capture an electron from the conduction-band bottom, which frees 1.26 eV. The atoms then move, by 11.8 amu^½ Å in mass-weighted distance, and give 0.53 eV to phonons. By the forces that set off that motion, the phonons' mean energy is 22 meV. Any error in HSE06's gap passes into these energies. This isn't the light of a transition within Ta's own d or f shells, which wasn't calculated. In our tests of an earlier version of this method in GaN, emission peaks were 0.15 to 0.9 eV too low, or 4 to 26% of its gap. In r²SCAN a larger supercell with four k-points makes the relaxation energy 36% higher. Neither cell's value is known to be right. This capture's own is the first cell's, so it and the distance, Huang–Rhys factor, barrier and emission that go with it can't be trusted. The zero-phonon line doesn't depend on it.", "Where Ta has a partly filled d or f shell, its levels are less sure, since r²SCAN misplaces such a shell.", "With the Fermi level at the valence-band top, the formation energy is 11.98 eV at a charge of −2. By these runs that charge is never stable, and in a larger cell the defect may not keep it.", "The supercell's shape and volume were held, and the strain around this Ta reaches its images, so the formation energies may be too high or too low.", "The charge +1 is stable by only 0.01 eV, which is within this method's error, so it may not be stable at all.", "The chemical potentials rest on energies at 0 K in r²SCAN, by our DFT code, of the elements, the host and any competing phases, each relaxed within its symmetry and searched for lower magnetic states in small cells. Those phases were picked from lists of known and predicted crystals by earlier calculations and learned potentials' estimates, so one may have been missed. Unmeasured cells that seem to be only the host with a little of the guest weren't counted.", "The formation energy depends only on the difference between the two chemical potentials, and other pairs may give the same."], "on HSE06": ["Our DFT code then relaxed the perfect cell and five of the defect's structures in HSE06, on the same lattice. The perfect cell's atoms hardly moved. The valence-band top is the perfect cell's highest level, moved by HSE06's step from its k-point to the true top, and the gap of 2.0 eV is HSE06's by our DFT code.", "At each structure's end our DFT code searched for a lower electronic state, with the net spin free. The atoms were held in that search, so it can miss a state that is lower only once they have moved. For the states that count it found none more than 0.03 eV lower.", "With r²SCAN, VASP also relaxed the states that are stable or nearly so in a larger supercell, of 128 atoms whose images lie 12.8 Å apart, and corrected them likewise. That changed their energies by +0.25 eV at +2, +0.05 eV at +1 and −0.38 eV at 0. In that cell they and the perfect crystal were last relaxed with four k-points in place of one, which by itself changed their energies by up to 0.13 eV. HSE06 wasn't run in that cell, and its energies at those charges are given the same changes. A still larger cell might move a level by up to as much again, either way. Any other charge takes the change of the nearest one that was repeated.", "As the Fermi level rises through the gap, the defect's charge goes from +2 to +1, then 0. (+2/+1) lies 0.58 eV above the valence-band top and 1.38 eV below the conduction-band bottom. (+1/0) lies 0.69 eV above the valence-band top and 1.27 eV below the conduction-band bottom. No negative state was found to be stable in the gap (though the crossing (0/−1) lies only 0.33 eV inside the conduction band).", "Counting from the valence-band top, the study from r²SCAN's energies, in the same gap, has (+2/+1) at 0.68 eV; (+1/0) at 0.70 eV.", "At a charge of +2, it has 4 P at 2.26 to 2.66 Å and 3 B at 2.57 to 2.63 Å, where B had 4 P at 1.96 Å, and lies 0.9 Å off the site. At a charge of +1, with one unpaired electron and 49% of the atoms' spin on one Ta, it has 3 P at 2.26 Å and 3 B at 2.50 to 2.53 Å, where B had 4 P at 1.96 Å (of which 1 P is now 2.75 Å away), and lies 1.0 Å off the site. At a charge of 0, with two unpaired electrons and 58% of the atoms' spin on one Ta, it has 4 P at 2.25 to 2.30 Å, where B had 4 P at 1.96 Å.", "The defect's own relaxation in HSE06 gained 0.00 eV at +2, 0.01 eV at +1, 0.00 eV at 0, 0.02 eV at −1 and 0.00 eV at −2.", "At a charge of +1 the defect can capture an electron from the conduction-band bottom, which frees 1.27 eV. The atoms then move, by 12.1 amu^½ Å in mass-weighted distance, and give 0.48 eV to phonons. By the forces that set off that motion, the phonons' mean energy is 25 meV. Any error in HSE06's gap passes into these energies. This isn't the light of a transition within Ta's own d or f shells, which wasn't calculated. This hybrid's light, as it's calculated here, wasn't checked against measurement. In r²SCAN a larger supercell with four k-points makes the relaxation energy 36% higher. Neither cell's value is known to be right. This capture's own is the first cell's, so it and the distance, Huang–Rhys factor, barrier and emission that go with it can't be trusted. The zero-phonon line doesn't depend on it.", "Where Ta has a partly filled d or f shell, its levels are less sure, since its starting structures and spins come from semilocal functionals, and a hybrid too can misplace such a shell.", "The charge +1 is stable by only 0.05 eV, which is within this method's error, so it may not be stable at all."], "on DD-RSH-CAM": ["Our DFT code then relaxed the perfect cell and five of the defect's structures in DD-RSH-CAM, on the same lattice. The perfect cell's atoms hardly moved. The valence-band top is the perfect cell's highest level, moved by DD-RSH-CAM's step from its k-point to the true top, and the gap of 2.0 eV is DD-RSH-CAM's by our DFT code. DD-RSH-CAM's share of exact exchange falls from 100% at short range to 11% at long range, which is the inverse of the crystal's electronic permittivity, and is half way between at 0.3 Å.", "At each structure's end our DFT code searched for a lower electronic state, with the net spin free. The atoms were held in that search, so it can miss a state that is lower only once they have moved. For the states that count it found none more than 0.03 eV lower.", "With r²SCAN, VASP also relaxed the states that are stable or nearly so in a larger supercell, of 128 atoms whose images lie 12.8 Å apart, and corrected them likewise. That changed their energies by +0.25 eV at +2, +0.05 eV at +1 and −0.38 eV at 0. In that cell they and the perfect crystal were last relaxed with four k-points in place of one, which by itself changed their energies by up to 0.13 eV. DD-RSH-CAM wasn't run in that cell, and its energies at those charges are given the same changes. A still larger cell might move a level by up to as much again, either way. Any other charge takes the change of the nearest one that was repeated.", "As the Fermi level rises through the gap, the defect's charge goes from +2 to +1, then 0. (+2/+1) lies 0.61 eV above the valence-band top and 1.35 eV below the conduction-band bottom. (+1/0) lies 0.72 eV above the valence-band top and 1.23 eV below the conduction-band bottom. No negative state was found to be stable in the gap (though the crossing (0/−1) lies only 0.30 eV inside the conduction band).", "Counting from the valence-band top, the study from r²SCAN's energies, in HSE06's gap of 2.0 eV, has (+2/+1) at 0.68 eV; (+1/0) at 0.70 eV. That puts (+2/+1) 1.28 eV and (+1/0) 1.26 eV below HSE06's conduction-band bottom.", "At a charge of +2, it has 4 P at 2.26 to 2.66 Å and 3 B at 2.57 to 2.63 Å, where B had 4 P at 1.96 Å, and lies 0.9 Å off the site. At a charge of +1, with one unpaired electron and 48% of the atoms' spin on one Ta, it has 3 P at 2.26 Å and 3 B at 2.50 to 2.53 Å, where B had 4 P at 1.96 Å (of which 1 P is now 2.75 Å away), and lies 1.0 Å off the site. At a charge of 0, with two unpaired electrons and 58% of the atoms' spin on one Ta, it has 4 P at 2.25 to 2.30 Å, where B had 4 P at 1.96 Å.", "The defect's own relaxation in DD-RSH-CAM gained 0.01 eV at +2, 0.01 eV at +1, 0.00 eV at 0, 0.02 eV at −1 and 0.00 eV at −2.", "At a charge of +1 the defect can capture an electron from the conduction-band bottom, which frees 1.23 eV. The atoms then move, by 12.2 amu^½ Å in mass-weighted distance, and give 0.43 eV to phonons. By the forces that set off that motion, the phonons' mean energy is 26 meV. Any error in DD-RSH-CAM's gap passes into these energies. This isn't the light of a transition within Ta's own d or f shells, which wasn't calculated. This hybrid's light, as it's calculated here, wasn't checked against measurement. In r²SCAN a larger supercell with four k-points makes the relaxation energy 36% higher. Neither cell's value is known to be right. This capture's own is the first cell's, so it and the distance, Huang–Rhys factor, barrier and emission that go with it can't be trusted. The zero-phonon line doesn't depend on it.", "Where Ta has a partly filled d or f shell, its levels are less sure, since its starting structures and spins come from semilocal functionals, and a hybrid too can misplace such a shell.", "The charge +1 is stable by only 0.05 eV, which is within this method's error, so it may not be stable at all."]}, "run_times": ["HSE06 single point, with a search for lower states, in our DFT code, 2 runs (54 atoms): 39 to 91 s each on 8 vCPUs (AMD EPYC).", "HSE06 relaxation, with a search for lower states, in our DFT code, 7 runs (54 atoms): 28 to 547 s each on 8 vCPUs (AMD EPYC, Intel Xeon).", "HSE06 band edges of the host in our DFT code (2 atoms): 4 s on 16 vCPUs (AMD EPYC).", "DD-RSH-CAM single point, with a search for lower states, in our DFT code, 2 runs (54 atoms): 41 to 88 s each on 8 vCPUs (AMD EPYC).", "DD-RSH-CAM relaxation, with a search for lower states, in our DFT code, 7 runs (54 atoms): 19 to 405 s each on 8 vCPUs (AMD EPYC, Intel Xeon).", "DD-RSH-CAM band edges of the host in our DFT code (2 atoms): 5 s on 16 vCPUs (AMD EPYC).", "HSE06 single point of a reference in our DFT code, 2 runs (1 to 12 atoms): 13 to 18 s each on 8 vCPUs (AMD EPYC).", "r²SCAN single point, with a search for lower states, in our DFT code, 4 runs (54 atoms): 22 to 46 s each on 8 vCPUs (AMD EPYC).", "r²SCAN single point of a reference in our DFT code, 2 runs (1 to 12 atoms): 4 s each on 8 vCPUs (AMD EPYC).", "G₀W₀ of the host in our DFT code (2 atoms): 6 s on 16 vCPUs (AMD EPYC).", "G₀W₀ of a doped supercell in our DFT code (54 atoms): 38 s on 16 vCPUs (AMD EPYC)."]}